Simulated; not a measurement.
{"formula": "CuInTe2", "space_group": "I-42d", "property": "sound speeds, the Debye temperature, and rough estimates of the thermal conductivity", "method": {"name": "Christoffel's equation for sound, starting from the crystal as relaxed in PBEsol", "program": "dft", "run_in": "PBEsol", "by_quantity": ["Debye temperature, longitudinal speed of sound, transverse speed of sound: PBEsol, from the elastic constants"], "in_general": "The elastic constants, from strained cells in the ground state's own method, give the speeds and the Debye temperature. Cahill's model gives the conductivity of a glass, and Slack's formula a rough one for the crystal, with no scattering calculated and the anharmonicity guessed from Poisson's ratio. In our test on 51 measured crystals, with r²SCAN's elastic constants, Slack's was typically off by a factor of 2.6, either way. The ground state's own program gives the stresses. Our own scripts fit the elastic constants to them, and apply the published formulas."}, "values": {"longitudinal_sound_speed_of_a_polycrystal_in_km/s": 3.6, "shear_sound_speed_of_a_polycrystal_in_km/s": 1.85, "Debye_mean_of_the_sound_speeds_in_km/s": 2.05, "highest_sound_speed_in_any_direction_in_km/s": 3.83, "lowest_sound_speed_in_any_direction_in_km/s": 1.45, "acoustic_impedance_of_a_polycrystal_in_MRayl": 21.9, "Debye_temperature_from_the_elastic_constants_in_K": 198, "least_lattice_thermal_conductivity_at_300_K_by_Cahill's_model_in_W/(m_K)": 0.41, "lattice_thermal_conductivity_at_300_K_by_Slack's_formula_in_W/(m_K)": null}, "structure": {"cell": {"a": 6.179, "c": 12.389}, "sites": [["Cu", "4a", 0, 0, 0], ["In", "4b", 0, 0, 0.5], ["Te", "8d", 0.2129, 0.25, 0.125]], "relaxed_in": "PBEsol", "starting_structure": "a measured one from the Crystallography Open Database"}, "notes_on_the_results": {"notes": ["Sound, from the elastic constants by the DFT code's PBEsol: in a polycrystal 3.60 km/s lengthwise and 1.85 in shear, from a bulk modulus of 50.9 GPa, a shear modulus of 20.9 GPa and a density of 6.09 g/cm³. Its acoustic impedance is 21.9 MRayl.", "The three waves' speeds in km/s are 3.35, 2.19 and 2.17 along a; 3.34, 2.17 and 2.17 along c. Over all directions they range from 1.45 to 3.83.", "Debye temperature: 198 K, from a mean speed of 2.05 km/s, which is over the single crystal's directions and weights the slowest waves most.", "Cahill's model gives 0.41 W/(m K) at 300 K for the conductivity that its lattice would have as a glass, which is roughly the least that it could have.", "In PBEsol it is a metal, whose electrons carry and scatter heat, so Slack's estimate is left out."]}, "run_times": {"this_calculation": ["PBEsol relaxation in a fixed cell for the elastic constants, 4 runs (8 atoms, 11×11×11 k-mesh): from 4.0 min (5 steps) to 8.1 min (6 steps) on 16 vCPUs (Intel Xeon), summing to 23 min."]}}